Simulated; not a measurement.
{"formula": "HgSiTe3", "space_group": "C2/m", "property": "orbital make-up of the electronic states", "method": {"name": "r²SCAN+rVV10, with Löwdin's projections of the states", "program": "our DFT code", "known_error": "In our tests on 61 crystals, our DFT code and VASP agreed within 0.05 eV on a centre and 1 point on a share nine times in ten, but another choice of orbitals often changes a share by 10 to 60% of itself, and typically moves a centre by 0.1 eV, or by 0.3 for an early metal's d and 0.7 for a metal's p."}, "notes": ["Our DFT code projects the states on free atoms' orbitals, made orthogonal by Löwdin's method, and our own script averages over energy, so counts and shares are approximate.", "A shell's centre is the mean energy of the middle 80% of its filled states, over all its element's atoms, and its marks are the means around their 10% and 90% points. Its count includes its share of the bonds, so a formally empty shell has one too.", "Energies are from the valence-band top, and states are counted down to −17 eV. A shell may have gaps between its marks, so its centre is a mean and needn't be a level. Weight in a distant band can pull a mark far out, and the centre too.", "The shares of the highest filled and the lowest empty state are means over any states that are degenerate with them. Those within 0.3 eV can differ, since a flatter band nearby can outweigh that state.", "These states are calculated without spin–orbit coupling, which would split Hg 5d and Te 5p.", "The remaining notes are on the crystal's structure and ground state.", "Without spin–orbit coupling, a narrow gap in r²SCAN+rVV10 of a compound of Sb, Te, Hg or Tl can be too wide as well as too narrow."], "caution": "Some of these results are doubtful; see the notes after them.", "values": {"filled_shells": {"Hg 5d": {"electrons_per_atom": 10.0, "centre_eV": -7.04, "lower_mark_eV": -7.4, "upper_mark_eV": -6.5}, "Si 3p": {"electrons_per_atom": 2.5, "centre_eV": null, "lower_mark_eV": null, "upper_mark_eV": -2.3}, "Te 5s": {"electrons_per_atom": 1.8, "centre_eV": -11.07, "lower_mark_eV": -12.7, "upper_mark_eV": -5.6}, "Te 5p": {"electrons_per_atom": 4.4, "centre_eV": -2.61, "lower_mark_eV": -6.0, "upper_mark_eV": -0.8}}, "shares_within_0.3_eV_of_the_valence_band_top_percent": {"Te 5p": 93, "Hg 5d": 1, "Si 3p": 1, "the rest": 4}, "shares_within_0.3_eV_of_the_conduction_band_bottom_percent": {"Te 5p": 46, "Si 3p": 8, "Te 5s": 4, "the rest": 42}, "shares_of_the_highest_filled_state_percent": {"Te 5p": 96, "Hg 5d": 1, "the rest": 3}, "shares_of_the_lowest_empty_state_percent": {"Te 5p": 51, "Te 5s": 5, "Si 3p": 2, "the rest": 42}}, "structure": {"cell": {"a": 12.361, "b": 7.745, "c": 8.703, "beta": 127.29}, "sites": [["Hg", "4g", 0, 0.2512, 0], ["Si", "4i", 0.3558, 0, 0.2884], ["Te", "4h", 0, 0.2497, 0.5], ["Te", "4i", 0.1564, 0, 0.2988], ["Te", "4i", 0.3073, 0, 0.9607]], "relaxed_in": "r²SCAN+rVV10", "starting_structure": "a calculated one from the Alexandria database"}, "ground_state": {"method": "r²SCAN+rVV10", "program": "our DFT code", "energy_above_hull_meV_per_atom": 41, "magnetic_order": "none"}, "notes_on_the_results": {"notes": ["Part of Si 3p lies far down, among the s bands, which pull its lower mark down to −11.6 eV, and can pull its centre too, which comes out at −5.25 eV, so neither is given as a value.", "The rest of the states lies in shells that aren't named, such as most elements' outer s, or in no orbital, as between the atoms. At the conduction-band bottom it is so large that the named shells are a poor description. Most metals' empty p shells aren't projected on, so their neighbours' counts and shares take in part of that weight."]}, "run_times": {"this_property": ["Our DFT code, r²SCAN+rVV10 single point with density of states (10 atoms, 5×5×5 k-mesh, 10×10×10 k-mesh for the density of states): 77 s on 16 vCPUs (Intel Xeon)."]}}